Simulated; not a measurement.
{"material": "amorphous SiO₂/largely crystalline HfO₂ with an oxide layer of 75% Ca and 25% Li", "family": "dipole layers between amorphous silica and largely crystalline hafnia", "design": {"dopant": "Ca", "codopant": "Li", "share": 25}, "added_cations_1e14_per_cm2": {"Ca": 5.44, "Li": 1.81}, "method": "Learned potentials made this structure. NEP89 quenched the two films, and PET-MAD relaxed them, and then, with every mass set to 25 u, melted the middle of the stack at 5000 K, held it at 3200 K for 4.5 ps, cooled it to 1400 K in 9 ps and then to 100 K, and relaxed it. r²SCAN at 500 eV (PAW, Γ point, dipole correction) then relaxed it for up to 12 steps, towards 0.12 eV/Å. Atoms tagged 0 stayed where the potentials put them, and those tagged 2 moved as one body. The undoped stacks' and crystalline oxides' values were calculated beforehand in the DFT code, with the same PAW files. A threshold shift is the vacuum step of a blank, which is the same stack with a layer of HfO₂, less this stack's.", "check_against_measurements": "This method missed its check: for six elements, differences between mean shifts were 0.32 V off, where 0.25 was allowed and predicting no change gives 0.44. That supports a large change's direction, and not its size. The other quantities are unchecked. No measured shift was compared for Ca. No measured shift was compared for Li.", "limits": "There is no silicon channel, gate metal or fixed charge, and the layer was put at the interface by hand. The potentials have no explicit long-range electrostatics. PET-MAD's energies favour large dipoles more than r²SCAN's do, so it probably exaggerates differences between layers. The slab's free faces can set its gap. The melt's height is fixed by an assumed volume for each oxide, which the added thickness mostly repeats.", "note": "This is one small glass. Its step scatters from glass to glass by 0.6 to 1.2 V, depending on the layer, so only the mean of many is a prediction. A state's shares are as the DFT code divides it among the atoms, and another division would give other shares.", "zero_of_the_shifts": "The blank only adds HfO₂ to HfO₂, which should shift nothing, yet its vacuum step lies 0.26 ± 0.05 V from that of the stack with no layer, for an unknown cause. So the zero of these shifts is unsure by about that much, and those from the blank were mostly more negative than the measured ones.", "threshold_shift_of_all_cells_V": {"mean": -0.834, "standard_error": 0.082, "cells": 124, "mean_from_the_stack_with_no_layer": -0.563}, "r2SCAN": {"vacuum_step_hafnia_less_silica_eV": -0.638, "slab_gap_eV": 4.076, "highest_filled_state_shares": {"O": 0.93, "Si": 0.0, "Hf": 0.04, "Ca": 0.02, "Li": 0.0}, "lowest_empty_state_shares": {"O": 0.45, "Si": 0.02, "Hf": 0.49, "Ca": 0.03, "Li": 0.02}, "threshold_shift_V": -1.191, "largest_force_left_eV_per_angstrom": 0.053, "dopants": {"Ca": {"effective_coordination_number": 4.5, "oxygen_bond_angstrom": 2.304, "share_of_its_oxygens_on_Si": 0.71, "share_of_its_oxygens_on_Hf": 0.43}, "Li": {"effective_coordination_number": 2.88, "oxygen_bond_angstrom": 1.882, "share_of_its_oxygens_on_Si": 0.5, "share_of_its_oxygens_on_Hf": 0.5}}, "Si_O_Si_bridges": 42, "oxygens_on_one_Si": 12, "O_O_bonds": 0}, "structure_from_the_learned_potentials": {"cell_angstrom": [10.5, 10.5, 28.0], "elements": "O O Si O O Si O O O O Si Si O Si O O Si Si Si O Si O O O Si Si O O O O Si Si O O O O Si O O O O O Si O Si Si O Si O O O O Si O O O O O O O O Si O Si Si Si O O Si O O O O O Hf O O O O O O Hf Hf Hf Hf O Hf Hf O O O O O O O Hf O Hf O O O O O O Hf O Hf Hf O O Hf O Hf O O O O O Hf Hf Hf O O Hf O O O Hf O O O Hf Hf O O Hf O O O O Hf Hf O O Ca Ca Ca O O O O Li Ca Ca O O Li Ca O", "tags": "100111001101111001110010100101000110100000010100001100010110011111110101211221212111122111112222212112211222112221221111111122221112212212112222111111111111111", "positions_angstrom": [[10.04, 5.39, 11.174], [4.109, 6.675, 7.353], [1.584, 4.051, 7.876], [0.959, 10.395, 13.118], [7.57, 5.463, 10.788], [0.94, 4.624, 10.916], [2.352, 7.379, 5.6], [8.678, 5.124, 7.493], [3.957, 3.076, 12.422], [8.916, 3.197, 9.563], [1.629, 8.667, 6.32], [8.604, 5.078, 11.969], [10.069, 9.187, 14.912], [1.468, 8.937, 9.499], [6.011, 9.003, 12.273], [1.655, 8.47, 7.947], [7.398, 9.168, 8.409], [5.19, 10.248, 11.732], [9.212, 9.88, 10.806], [5.877, 1.24, 11.704], [3.836, 0.393, 6.178], [2.869, 3.189, 7.408], [3.378, 7.374, 12.844], [0.127, 3.354, 7.712], [2.029, 7.123, 12.035], [7.943, 5.652, 6.129], [7.91, 9.407, 5.309], [10.458, 9.321, 9.936], [6.96, 10.434, 7.489], [4.849, 9.964, 10.091], [5.672, 6.67, 7.773], [6.789, 10.482, 5.868], [5.194, 10.15, 5.628], [2.28, 10.346, 9.679], [3.767, 10.401, 12.482], [5.534, 3.272, 6.534], [0.051, 9.084, 13.353], [0.074, 8.82, 5.832], [6.182, 8.06, 8.469], [6.534, 6.389, 6.442], [7.602, 4.289, 5.257], [2.514, 9.981, 5.926], [3.943, 3.288, 6.179], [3.79, 1.847, 10.179], [9.007, 8.393, 6.035], [4.908, 2.485, 11.278], [3.984, 0.674, 7.784], [2.973, 6.073, 6.347], [8.116, 2.613, 7.16], [3.692, 1.853, 5.424], [0.558, 3.017, 11.264], [1.626, 4.494, 9.466], [9.042, 3.619, 8.008], [3.614, 4.779, 5.525], [7.008, 1.477, 5.224], [1.948, 5.46, 11.899], [8.846, 6.849, 5.482], [1.992, 7.789, 10.532], [8.653, 3.377, 12.142], [8.65, 8.45, 7.634], [5.913, 5.393, 8.741], [3.781, 0.433, 9.36], [9.387, 0.998, 11.077], [9.442, 2.601, 10.961], [7.144, 1.432, 15.432], [6.051, 5.11, 10.344], [8.291, 5.672, 13.393], [8.441, 2.449, 15.646], [7.038, 2.917, 5.994], [7.896, 9.606, 9.898], [1.665, 5.462, 7.098], [5.858, 3.503, 10.485], [0.418, 5.988, 22.77], [9.05, 4.501, 17.08], [2.541, 4.236, 18.603], [8.059, 7.729, 20.761], [5.338, 0.734, 20.956], [9.562, 0.647, 17.158], [8.103, 2.477, 22.715], [5.371, 5.789, 15.177], [0.413, 2.488, 22.775], [5.239, 9.455, 17.236], [2.571, 7.754, 18.565], [10.449, 6.014, 17.62], [5.215, 6.086, 17.146], [0.411, 9.49, 22.776], [6.811, 4.228, 22.342], [7.72, 7.751, 18.662], [9.262, 9.409, 19.032], [6.432, 7.736, 17.03], [6.755, 0.689, 16.88], [6.647, 6.031, 18.87], [8.059, 4.226, 20.757], [8.103, 9.474, 22.721], [5.338, 4.233, 20.952], [1.561, 7.739, 22.347], [0.088, 0.736, 20.959], [2.696, 0.764, 18.679], [2.808, 7.745, 20.76], [3.923, 2.548, 19.129], [9.194, 2.54, 19.03], [8.058, 0.725, 20.763], [5.338, 7.736, 20.954], [3.867, 7.804, 17.05], [5.207, 2.55, 17.335], [0.086, 7.738, 20.96], [4.223, 2.484, 21.242], [6.809, 7.729, 22.346], [5.873, 2.446, 15.318], [6.334, 4.299, 17.183], [1.559, 0.738, 22.35], [8.108, 5.973, 22.716], [9.474, 2.483, 21.244], [3.906, 9.443, 19.1], [5.662, 2.482, 22.77], [2.854, 9.49, 22.72], [7.625, 0.401, 14.325], [1.439, 2.306, 18.325], [7.732, 4.264, 18.679], [10.304, 9.231, 17.113], [10.251, 2.698, 17.023], [1.467, 9.707, 18.234], [4.024, 0.784, 17.169], [8.003, 0.732, 18.617], [2.809, 4.236, 20.756], [2.859, 5.988, 22.711], [2.856, 2.491, 22.718], [9.476, 5.982, 21.244], [5.241, 9.456, 15.284], [1.404, 6.011, 19.02], [3.896, 5.946, 18.928], [9.472, 9.485, 21.247], [6.808, 0.728, 22.347], [6.678, 2.405, 18.778], [5.665, 5.982, 22.766], [4.226, 5.985, 21.238], [9.174, 5.985, 19.185], [0.088, 4.233, 20.958], [1.096, 4.428, 17.051], [3.745, 4.006, 16.974], [1.564, 4.236, 22.345], [4.222, 9.486, 21.245], [5.661, 9.481, 22.773], [2.809, 0.742, 20.763], [9.766, 1.19, 14.223], [4.263, 5.225, 13.251], [3.388, 9.135, 14.262], [6.714, 9.571, 18.781], [1.126, 7.586, 17.018], [9.232, 9.211, 12.309], [0.81, 7.702, 12.955], [2.215, 3.379, 15.865], [2.246, 1.411, 12.05], [7.356, 4.498, 15.128], [0.769, 2.296, 15.4], [5.036, 5.883, 11.273], [4.924, 7.642, 11.587], [7.071, 8.737, 14.198], [9.083, 7.608, 17.133]]}, "structure_after_r2SCAN": {"cell_angstrom": [10.5, 10.5, 28.0], "elements": "O O Si O O Si O O O O Si Si O Si O O Si Si Si O Si O O O Si Si O O O O Si Si O O O O Si O O O O O Si O Si Si O Si O O O O Si O O O O O O O O Si O Si Si Si O O Si O O O O O Hf O O O O O O Hf Hf Hf Hf O Hf Hf O O O O O O O Hf O Hf O O O O O O Hf O Hf Hf O O Hf O Hf O O O O O Hf Hf Hf O O Hf O O O Hf O O O Hf Hf O O Hf O O O O Hf Hf O O Ca Ca Ca O O O O Li Ca Ca O O Li Ca O", "tags": "100111001101111001110010100101000110100000010100001100010110011111110101211221212111122111112222212112211222112221221111111122221112212212112222111111111111111", "positions_angstrom": [[10.072, 5.438, 10.995], [4.109, 6.675, 7.353], [1.584, 4.051, 7.876], [1.036, 10.24, 12.896], [7.578, 5.56, 10.705], [0.953, 4.615, 10.865], [2.352, 7.379, 5.6], [8.678, 5.124, 7.493], [3.948, 3.064, 12.376], [8.884, 3.195, 9.55], [1.629, 8.667, 6.32], [8.659, 5.232, 11.849], [9.993, 9.25, 14.66], [1.447, 8.994, 9.47], [6.049, 8.951, 12.124], [1.655, 8.47, 7.947], [7.398, 9.168, 8.409], [5.246, 10.235, 11.675], [9.208, 9.96, 10.724], [5.918, 1.239, 11.664], [3.836, 0.393, 6.178], [2.869, 3.189, 7.408], [3.322, 7.405, 12.738], [0.127, 3.354, 7.712], [1.972, 7.102, 11.965], [7.943, 5.652, 6.129], [7.91, 9.407, 5.309], [10.451, 9.505, 9.801], [6.96, 10.434, 7.489], [4.911, 9.986, 10.026], [5.672, 6.67, 7.773], [6.789, 10.482, 5.868], [5.194, 10.15, 5.628], [2.323, 10.348, 9.68], [3.802, 10.409, 12.377], [5.534, 3.272, 6.534], [0.044, 9.006, 13.164], [0.074, 8.82, 5.832], [6.182, 8.06, 8.469], [6.534, 6.389, 6.442], [7.602, 4.289, 5.257], [2.514, 9.981, 5.926], [3.943, 3.288, 6.179], [3.832, 1.872, 10.141], [9.007, 8.393, 6.035], [4.938, 2.479, 11.26], [3.984, 0.674, 7.784], [2.973, 6.073, 6.347], [8.116, 2.613, 7.16], [3.692, 1.853, 5.424], [0.53, 3.037, 11.239], [1.689, 4.467, 9.452], [9.042, 3.619, 8.008], [3.614, 4.779, 5.525], [7.008, 1.477, 5.224], [1.946, 5.434, 11.863], [8.846, 6.849, 5.482], [1.859, 7.79, 10.484], [8.647, 3.536, 12.11], [8.65, 8.45, 7.634], [5.913, 5.393, 8.741], [3.813, 0.445, 9.358], [9.328, 1.065, 11.153], [9.405, 2.67, 10.97], [7.069, 1.434, 14.976], [6.059, 5.129, 10.335], [8.415, 5.921, 13.239], [8.378, 2.442, 15.202], [7.038, 2.917, 5.994], [7.882, 9.689, 9.857], [1.665, 5.462, 7.098], [5.919, 3.525, 10.534], [0.357, 6.058, 22.278], [8.987, 4.557, 16.577], [2.49, 4.299, 18.089], [7.997, 7.799, 20.27], [5.277, 0.804, 20.465], [9.528, 0.712, 16.725], [8.042, 2.548, 22.224], [5.495, 5.934, 14.761], [0.352, 2.558, 22.284], [5.203, 9.563, 16.842], [2.526, 7.807, 18.079], [10.4, 6.07, 17.113], [5.219, 6.188, 16.71], [0.35, 9.561, 22.285], [6.749, 4.299, 21.851], [7.689, 7.822, 18.197], [9.212, 9.468, 18.58], [6.412, 7.855, 16.57], [6.671, 0.763, 16.456], [6.602, 6.11, 18.376], [7.997, 4.297, 20.266], [8.041, 9.544, 22.23], [5.276, 4.304, 20.461], [1.499, 7.809, 21.856], [0.027, 0.806, 20.468], [2.639, 0.847, 18.2], [2.747, 7.815, 20.269], [3.868, 2.63, 18.629], [9.143, 2.629, 18.531], [7.997, 0.796, 20.272], [5.276, 7.807, 20.463], [3.823, 7.874, 16.562], [5.153, 2.614, 16.848], [0.025, 7.809, 20.469], [4.161, 2.554, 20.75], [6.748, 7.799, 21.854], [5.826, 2.478, 14.836], [6.267, 4.354, 16.728], [1.497, 0.809, 21.859], [8.046, 6.043, 22.224], [9.412, 2.553, 20.753], [3.864, 9.514, 18.616], [5.6, 2.552, 22.278], [2.793, 9.56, 22.229], [7.572, 0.324, 13.968], [1.385, 2.368, 17.818], [7.69, 4.321, 18.197], [10.258, 9.297, 16.746], [10.194, 2.753, 16.519], [1.445, 9.765, 17.792], [3.944, 0.855, 16.681], [7.946, 0.82, 18.15], [2.748, 4.307, 20.265], [2.798, 6.059, 22.22], [2.795, 2.562, 22.227], [9.414, 6.053, 20.752], [5.205, 9.548, 14.914], [1.354, 6.058, 18.512], [3.848, 6.002, 18.426], [9.41, 9.556, 20.756], [6.746, 0.799, 21.856], [6.623, 2.47, 18.311], [5.604, 6.052, 22.275], [4.165, 6.056, 20.747], [9.13, 6.031, 18.689], [0.026, 4.304, 20.467], [1.041, 4.477, 16.536], [3.678, 4.053, 16.439], [1.502, 4.306, 21.854], [4.16, 9.556, 20.754], [5.599, 9.552, 22.282], [2.748, 0.813, 20.272], [9.681, 1.084, 13.856], [4.152, 5.219, 13.141], [3.266, 9.17, 14.139], [6.688, 9.646, 18.354], [1.09, 7.658, 16.55], [9.249, 9.162, 12.136], [0.724, 7.562, 12.904], [2.141, 3.403, 15.382], [2.274, 1.428, 12.052], [7.382, 4.512, 14.718], [0.72, 2.297, 14.903], [5.014, 5.894, 11.229], [4.88, 7.649, 11.54], [7.026, 8.562, 14.06], [9.039, 7.659, 16.678]]}, "run_times": ["melt and quench of 2 cells with the learned potential PET-MAD, 64 runs (159 atoms): 1,928 to 5,851 s each on 4 vCPUs (AMD EPYC, Intel Xeon).", "r²SCAN relaxation, 124 runs (159 atoms): 124 to 1,254 s each on 16 vCPUs (AMD EPYC, Intel Xeon).", "HSE06 single point, 4 runs (159 atoms): 362 to 1,818 s each on 16 vCPUs (AMD EPYC, Intel Xeon)."]}